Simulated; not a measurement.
{"formula": "CoTiO3", "space_group": "R-3", "property": "surface energy and band edges", "of": {"face": "(1 0 -1 4)", "termination": "O, with 2 O at 0.73 Å beneath it as cut"}, "method": {"name": "r²SCAN+U (U = 2.3 eV on Co and 1.4 eV on Ti) on a slab", "program": "dft", "known_error": "Magnets with a gap are untested, and on ten faces of other crystals ionisation energies were on average 0.8 eV too low in r²SCAN and 0.4 eV off in HSE06, and up to 1.7 and 1.1 too low. No slab in those tests had a U."}, "notes": ["The slab was started in the crystal's magnetic order, and no other was tried at the face.", "The moments are sizes, for each element's outermost atoms, however deep those lie. Each is within a sphere whose radius is about 0.4 of its atom's shortest bond, so a change in that bond at the face changes the value by that alone.", "The cut parts a slightly buckled plane of atoms, and a face that ends in the whole plane can have very different values.", "The cut breaks 15.8 Co–O (2.05 to 2.19 Å) and 5.3 Ti–O (2.09 Å) bonds per nm², for the two new faces together.", "The slab is bare and stoichiometric. A learned potential (PET-OMat) chose its cut and starting positions, from which r²SCAN+U relaxed it, with its middle held. A reconstruction may have been missed.", "The remaining notes are on the crystal's structure and ground state.", "In our tests on oxides, the gap in r²SCAN with a U missed measured ones by 0.5 eV on average, and was about as often too wide as too narrow.", "r²SCAN+U can choose the wrong magnetic order, or give one to a crystal that really has none."], "caution": "Some of these results are doubtful; see the notes after them.", "values": {"surface_energy_J_per_m2": 1.01, "ionisation_energy_eV": 6.79, "electron_affinity_eV": 3.91, "gap_at_face_eV": 2.88, "tensile_surface_stress_averaged_over_directions_N_per_m": 1.9, "outer_atoms_move_out_from_slab_middle_A": {"O": -0.06}, "moment_within_spheres_of_topmost_atoms_μB": {"Co": 2.53}, "their_moment_within_spheres_in_the_crystal_μB": {"Co": 2.59}}, "structure": {"cell": {"a": 5.08, "c": 13.896}, "sites": [["Co", "6c", 0, 0, 0.1432], ["Ti", "6c", 0, 0, 0.3546], ["O", "18f", 0.0183, 0.3719, 0.9208]], "relaxed_in": "r²SCAN+U (U = 2.3 eV on Co and 1.4 eV on Ti)", "starting_structure": "a measured one from the Crystallography Open Database", "slab": {"atoms": 120, "thickness_A": 16.4, "surface_cell": {"a": 5.08, "b": 14.95, "gamma": 90.0}}}, "ground_state": {"method": "r²SCAN+U", "program": "dft", "energy_above_hull_meV_per_atom": 0, "magnetic_order": "antiferromagnetic"}, "notes_on_the_results": {"notes": ["A calculation of the band edges in HSE06 failed.", "In the slab's middle, the orbitals that have a U started from the crystal's own filling. Near its faces they went on from a thinner slab's, which had started from that too. The free atoms were slightly shaken. Some or all of the outer Co ions ended in another filling than the crystal's. The outer ions' other fillings weren't searched, and one may lie lower."]}, "run_times": {"this_property": ["The learned potential PET-OMat, first guess at the structure, which DFT may not use (20 atoms): 11 s on 4 vCPUs (AMD EPYC).", "The learned potential PET-OMat, screening and relaxations of candidate slabs, 4 runs: from 67 s (at most 96 atoms, 1 face) to 10 min (at most 200 atoms, 8 faces) on 16 vCPUs (AMD EPYC), summing to 15 min.", "r²SCAN+U relaxation in a fixed cell, 9 runs (spin-polarised): from 29 s (20 atoms, 72 k-points, 5 steps) to 23 min (80 atoms, 8 k-points, cell with vacuum, 8 steps) on 16 vCPUs, summing to 55 min.", "r²SCAN+U single point, 2 runs (20 atoms, spin-polarised): 34 s (48 k-points) and 42 s (72 k-points) on 4 vCPUs (Intel Xeon).", "r²SCAN+U single point, 10 runs (spin-polarised): from 20 s (40 atoms, 9 k-points, cell with vacuum) to 3.8 min (100 atoms, 12 k-points, cell with vacuum) on 16 vCPUs, summing to 13 min.", "r²SCAN+U single point with band energies, 3 runs (spin-polarised, cell with vacuum): from 3.2 min (100 atoms, 12 k-points, bands at 22 k-points) to 13 min (120 atoms, 8 k-points, bands at 22 k-points) on 16 vCPUs, summing to 20 min.", "r²SCAN+U single point with band energies (20 atoms, 32 k-points, bands at 1 k-point, spin-polarised): 16 s on 4 vCPUs (Intel Xeon).", "HSE06 single point (20 atoms, 32 k-points, spin-polarised): 12 s on 16 vCPUs (AMD EPYC 9R45).", "HSE06 single point (40 atoms, 9 k-points, spin-polarised, cell with vacuum): 25 min on 16 vCPUs (AMD EPYC).", "HSE06 single point, unfinished (80 atoms, 3 k-points, spin-polarised, cell with vacuum): 5.0 h on 32 vCPUs (Intel Xeon).", "HSE06 single point, unfinished (60 atoms, 6 k-points, spin-polarised, cell with vacuum): 10 h on 16 vCPUs (AMD EPYC).", "Together these used 354 vCPU-hours.", "These runs were for 3 cuts of its faces together."]}}